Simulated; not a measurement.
{"formula": "BiZn2SbO6", "space_group": "R3", "property": "surface energy and band edges", "of": {"face": "(1 1 -2 0)", "terminations": ["O, with 2 O at 0.19 Å and BiZn2Sb at 1.01 Å beneath it as cut", "2 O, with O at 0.20 Å and BiZn2Sb at 0.95 Å beneath it as cut"]}, "method": {"name": "r²SCAN on a slab, with HSE06 for the band edges that are marked so", "program": "dft", "known_error": "In our tests on ten faces, ionisation energies were on average 0.4 eV off in HSE06 and 0.8 in r²SCAN, and up to 1.1 and 1.7 too low (MgO), and seven faces' affinities 0.3 and 0.4 eV off on average, and up to 0.9 and 1.2; the surface energy is untested."}, "notes": ["The band edges are the crystal's own, and leave out the face's states in the gap, which either side may hold.", "The cut breaks 6.1 Zn–O (1.91 to 2.24 Å), 4.0 Bi–O (2.23 to 2.57 Å) and 4.0 Sb–O (2.00 Å) bonds per nm², for the two new faces together.", "The slab's two sides differ, so its energy and stress are their means, and any pair of numbers is in the order of the terminations.", "The slab is bare and stoichiometric. A learned potential (PET-OMat) chose its cut and starting positions, from which r²SCAN relaxed it, with its middle held. A reconstruction may have been missed.", "The remaining notes are on the crystal's structure and ground state.", "With spin–orbit coupling a gap in r²SCAN is usually too narrow, so it needn't be nearer the real one than the gap without."], "caution": "Some of these results are doubtful; see the notes after them.", "structure": {"cell": {"a": 5.329, "c": 16.085}, "sites": [["Bi", "3a", 0, 0, 0], ["Zn", "3a", 0, 0, 0.2034], ["Zn", "3a", 0, 0, 0.79], ["Sb", "3a", 0, 0, 0.5177], ["O", "9b", 0.0012, 0.6907, 0.5876], ["O", "9b", 0.0294, 0.3424, 0.1171]], "relaxed_in": "r²SCAN", "starting_structure": "a calculated one from the Alexandria database", "slab": {"atoms": 60, "thickness_A": 16.0, "surface_cell": {"a": 6.18, "b": 8.16, "gamma": 78.8}}}, "values": {"mean_surface_energy_J_per_m2": 0.99, "ionisation_energy_eV": [6.71, 6.78], "electron_affinity_eV": [3.92, 3.99], "ionisation_energy_hse06_eV": [7.2, 7.27], "electron_affinity_hse06_eV": [3.65, 3.71], "empty_surface_states_below_conduction_bottom_eV": 0.16, "mean_tensile_surface_stress_averaged_over_directions_N_per_m": 1.7, "outer_atoms_move_out_from_slab_middle_A": [{"O": -0.2}, {"O": {"least": -0.21, "greatest": 0.05}}]}, "ground_state": {"method": "r²SCAN", "program": "dft", "energy_above_hull_meV_per_atom": 60, "magnetic_order": "none"}, "notes_on_the_results": {"notes": ["Relaxing forms new Zn–O bonds of 2.07 Å in place of severed ones.", "The surface stress isn't converged with thickness: a thinner slab gives 1.4 N/m.", "The values leave out spin–orbit coupling, which takes the crystal's gap from 2.79 to 2.60 eV, and can move both band edges.", "The remaining notes are on the crystal's structure and ground state.", "Without spin–orbit coupling, a wide gap in r²SCAN of an oxide of Bi is typically within about 10% of the measured edge of absorption."]}, "run_times": {"this_property": ["The learned potential PET-OMat, first guess at the structure, which DFT may not use (10 atoms): 11 s on 4 vCPUs (Intel Xeon).", "The learned potential PET-OMat, screening and relaxations of candidate slabs, 6 runs (at most 128 atoms): from 1.8 min (1 face) to 12 min (13 faces) on 16 vCPUs, summing to 25 min.", "r²SCAN single point, 23 runs: from 8 s (20 atoms, 72 k-points) to 5.4 min (120 atoms, 42 k-points, cell with vacuum) on 16 vCPUs, summing to 34 min.", "r²SCAN single point, 6 runs: from 13 s (10 atoms, 120 k-points) to 62 s (40 atoms, 4 k-points, cell with vacuum) on 4 vCPUs, summing to 3.0 min.", "r²SCAN relaxation in a fixed cell, 2 runs (6 k-points, cell with vacuum): 18 s (40 atoms, 7 steps) and 35 s (60 atoms, 9 steps) on 16 vCPUs (AMD EPYC).", "r²SCAN single point with band energies (60 atoms, 12 k-points, bands at 20 k-points, cell with vacuum): 53 s on 16 vCPUs (AMD EPYC).", "r²SCAN single point with band energies, 2 runs (10 atoms, bands at 1 k-point): 5 s (4×4×4 k-mesh) and 12 s (81 k-points) on 4 vCPUs.", "HSE06 single point with band energies (10 atoms, 81 k-points, bands at 4 k-points): 24 s on 16 vCPUs (AMD EPYC).", "HSE06 single point (40 atoms, 4 k-points, cell with vacuum): 41 s on 16 vCPUs (AMD EPYC).", "Together these used 17 vCPU-hours.", "These runs were for 7 cuts of its faces together."]}}